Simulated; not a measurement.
{"formula": "Eu2Pt2In", "space_group": "C2/c", "property": "magnetic moments under pressure", "method": {"name": "r²SCAN, from cells of slightly less and more volume with the shape and atoms relaxed, at 0 K", "program": "dft", "known_error": "In our tests of r²SCAN on three strongly magnetic metals, the net moment's fall with pressure was within 12% of the measured one in two of them, but three times too small in YFe₂, and in 29 crystals whose d ln m/d ln V was 1 or more, another meta-GGA found no magnetic order in half, and typically differed by a factor of two in the rest."}, "notes": ["The values leave out spin–orbit coupling.", "The remaining notes are on the crystal's structure and ground state.", "r²SCAN puts Eu's filled 4f levels too high, which narrows the gap of a compound of divalent Eu or closes it, and its volume can be 5% too small.", "r²SCAN can choose the wrong magnetic order in a metal."], "caution": "The crystal's structure or ground state is in some doubt; see the notes after the results.", "values": {"log_moment_slope_with_log_volume": 0.04, "hydrostatic_bulk_modulus_GPa": 76.0}, "structure": {"cell": {"a": 10.222, "b": 5.823, "c": 8.254, "beta": 104.33}, "sites": [["Eu", "8f", 0.1476, 0.148, 0.148], ["Pt", "8f", 0.1371, 0.3626, 0.5016], ["In", "4e", 0, 0.6507, 0.25]], "relaxed_in": "r²SCAN", "starting_structure": "a calculated one from the Materials Project"}, "ground_state": {"method": "r²SCAN", "program": "dft", "energy_above_hull_meV_per_atom": 0, "magnetic_order": "ferromagnetic"}, "notes_on_the_results": {"notes": ["With 2% less and more volume (steps of 0.02 in ln V), and the shape and atoms relaxed, in the same magnetic order, the pressure changes by +1.59 and −1.45 GPa, which is a bulk modulus of 76.0 GPa. Each 1% of volume changes a by 0.35%, b by 0.39% and c by 0.24%, and the angles too.", "The integral of the spin density's size, which is 2.86 μB per atom, changes by −0.08% when squeezed and by +0.08% when stretched, so d ln m/d ln V is 0.04. The net moment changes by −0.009 and +0.011 μB per formula unit.", "The remaining notes are on the crystal's structure and ground state.", "Learned potentials relaxed some other structures of this formula and put them higher, and DFT didn't calculate them, so one may still be lower.", "Spin–orbit coupling takes the ground state's density of states at the Fermi level from 0.65 to 1.02 per eV per atom. So large a change may come from a sharp peak, and is then unreliable."]}, "run_times": {"this_property": ["r²SCAN relaxation in a fixed cell, 7 runs (10 atoms, 405 k-points, spin-polarised): from 37 s (1 step) to 76 s (4 steps) on 16 vCPUs (AMD EPYC), summing to 7.0 min."]}}